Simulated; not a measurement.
{"formula": "YRu2BC", "space_group": "Cmcm", "property": "Bader charges", "method": {"name": "r²SCAN, with Bader's analysis of the density", "program": "our DFT code", "known_error": "In our tests on over 100 crystals, our DFT code's and VASP's mean charges of an element differed by 0.01 e in the median, and by about 0.3 e at most, in perchlorates, where our DFT code's match a calculation with all the electrons."}, "notes": ["A Bader charge is not an oxidation state: in a salt it's usually smaller, and in an alloy it also counts how the atoms share the space.", "Our own script averages the atoms' charges, and gives any maximum of the density on a bond between two like atoms of a non-metal or metalloid to those atoms.", "Electrons between the atoms, as in an electride, count as an atom's unless the density has a maximum there."], "structure": {"cell": {"a": 3.562, "b": 10.712, "c": 6.967}, "sites": [["Y", "4c", 0, 0.4508, 0.25], ["Ru", "8f", 0, 0.1708, 0.0649], ["B", "4c", 0, 0.7242, 0.25], ["C", "4a", 0, 0, 0]], "relaxed_in": "r²SCAN", "starting_structure": "a calculated one, made by putting other elements into a structure from the Materials Project or the Crystallography Open Database and relaxing it with the learned potential PET-OMat"}, "values": {"mean_charges_e": {"Y": 1.83, "Ru": -0.05, "B": -0.46, "C": -1.27}, "mean_basin_volumes_Å3": {"Y": 13.2, "Ru": 15.6, "B": 10.3, "C": 11.8}}, "ground_state": {"method": "r²SCAN", "program": "our DFT code", "energy_above_hull_meV_per_atom": 48, "magnetic_order": "none"}, "run_times": {"this_property": ["Our DFT code, r²SCAN single point with Bader charges (10 atoms, 750 k-points): 36 s on 4 vCPUs (AMD EPYC)."]}}